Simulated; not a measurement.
{"title": "A matched pair for the selective deposition of HfO₂: Hf(NMe₂)₄, with AcOH as the inhibitor, on oxidised Mo and on HfO₂", "precursor": "Hf(NMe₂)₄ [tetrakis(dimethylamido)hafnium]", "inhibitor": "AcOH [acetic acid]", "co-reactant": "H₂O [water]", "series": ["Selective deposition: Hf(NMe₂)₄ [tetrakis(dimethylamido)hafnium], after AcOH [acetic acid], on two surfaces. The first is each member in turn, and the second is amorphous HfO₂ with 6.7 OH per nm²", "Selective deposition: Hf(NMe₂)₄ [tetrakis(dimethylamido)hafnium], after each inhibitor, on two surfaces. The first is amorphous MoO₃ with 4.1 OH per nm² (a model of molybdenum's native oxide), and the second is amorphous HfO₂ with 6.7 OH per nm²"], "method": "Plane-wave PAW DFT, on periodic slabs. Learned potentials quenched any glass and proposed the poses and paths, and r²SCAN+rVV10 refined the lowest, so it gives the structures, bond lengths and charges. The other functionals' energies are single points on those structures, with hybrids only where the slab has a gap. A lower pose or path may exist, and only a few sorts of first reaction were searched. On a layer those were up to three sorts at what is left of the surface, and one attack on the inhibitor.", "known_errors": "Such calculations failed our test of whether they predict a measured selectivity. A kinetic rule, which we fixed beforehand, turned their energies into a call of growth on one surface, on the other, or with no selectivity. It was right for 22 of 50 published cases (44%), where always saying “no selectivity” is right for 25. Of the 25 selective cases it got 6 and had 3 backwards, and it called 9 of the other 25 selective. Where all the functionals agreed it was right for 19 of 38. On 24 further cases it got 11, as does that same guess. This tests the slabs, the energies and that rule together, and says nothing of any one energy's accuracy. The simpler comparisons of rates that are given here weren't tested themselves, and neither they nor the methods' agreement should be read as a forecast of whether or where a film grows. Each surface is one small, ideal patch, which is taken to stay as it is. A rate is that of the most reactive site that was found, however scarce, so a face with few such sites can seem as reactive as one with many. Steps, grain boundaries, dirt, later reactions, the precursor's decomposition in the gas and the growth of nuclei are left out, so a ratio of first steps' rates isn't a film's selectivity. This method's transition states missed our check against measurements: r²SCAN+rVV10 put 18 of 19, mostly of small molecules on silicon and metals, lower against the gas than experiments do, and was off by 0.38 eV on average (76% of their mean size, or 3.7 decades in a rate at 250 °C), and rev-vdW-DF2 by 0.30 eV (59%). A second check judged r²SCAN+rVV10's mean errors by pass marks that we fixed beforehand. Its measurements are mostly of small molecules, and its desorptions mostly of weakly bound ones, near 200 K. The 55 free-energy barriers to desorption from metals were 22% off, mostly too high, which passes, but is no better than guessing one value for all (rev-vdW-DF2 was 30% off, mostly too low, and misses). Without Au and Ag r²SCAN+rVV10's error is 32%, which would miss. The 31 on bare oxides and graphite were 18% off, which passes (rev-vdW-DF2 was 29% off, and misses). The 20 prefactors of desorption were 1.5 decades off, mostly too high, which only just passes, but is no better than guessing one value for all. The 16 free-energy barriers to a first reaction on metals were 26% off, mostly too low, which misses (rev-vdW-DF2 was 26% off, mostly too low, and misses). The 14 free-energy barriers to a layer's decomposition on metals were 51% off, mostly too high, which misses, and is no better than guessing one value for all (rev-vdW-DF2 was 50% off, and misses). The worst was four times too high, in a perfect layer that left its fragments no free site, and 3 more layers gave no value. The 10 chances that a precursor reacts at a collision were 4.2 decades off, too high in 8, which misses, and is no better than guessing one value for all (rev-vdW-DF2 was 4.0 decades off, too high in 8, and misses). About half of those references are our estimates from the dose that saturates a face, whereas the calculation is for its best site. The 12 chances that H₂ or CH₄ reacts at a collision with a metal were 1.6 decades off, too high in 12, which passes (rev-vdW-DF2 was 1.0 decades off, too high in 10, and passes). The 43 full layers' densities were 27% off, which misses. On metals the outcome was right for 42 of 43 molecules that react on heating, and 18 of 27 that leave whole, which misses. Another 5 of its slowest cases hadn't ended. No rate was checked for a precursor of Mo, Ru or Hf, on a native oxide, or for any precursor on a layer.", "definitions": "Energies are electronic ones, in eV, with no zero-point term. A binding energy, a top and a reaction energy count from the surface and the molecule apart, and are negative where they lie lower. A reaction's top is its highest saddle, or what stands in for one, and its products may lie higher still. Its barrier is that top above the whole molecule's bound state, as it's given. No barrier was searched between that state and the gas or a path's start, so the desorption barrier is taken as the binding's size. A reaction's values are those of the site where its path was followed, and its product may lie lower at another. A table of the fastest reaction's rates takes each method's own fastest at each temperature. But on a layer each reaction's way in from the gas was followed too, and gives the top where it's the harder step. A layer's loss counts from the intact layer, with any co-reactant apart. It's that of one of the better-held molecules, so a weaker one may go sooner, and the last ones later. A method that has no value for it is given r²SCAN+rVV10's in the fates. Those and the uptakes are a freshly dosed layer's, before any co-reactant. A star marks what is bound to the surface, and ·H a molecule or ligand that has taken up a hydrogen.", "rates": {"about": "Rates are by transition-state theory, from each named method's energies on r²SCAN+rVV10's structures, with a value for each temperature. The spread is the range of the methods' logarithms. rev-vdW-DF2 and optB88-vdW are close kin, so their agreement shows little. Gases are ideal, with their translation, rigid rotation, symmetry number and spin. Calculated vibrations are r²SCAN+rVV10's harmonic ones, of the whole molecule and of the surface's light atoms that it engages. A small imaginary one counts as real, and any under 50 cm⁻¹ is raised to that. Estimated vibrations come from a rule of ours, which turns a gas's rigid motions into soft vibrations and is fitted to calculated ones, so their prefactors are only typical ones. On 919 calculated states, most of them outside that fit, it misses the free energy's thermal part by 12% on average (about 13-fold in a rate at 280 °C), and by far more with bulky ligands, so it's shifted to match a like calculated state where there is one. For a bulky precursor that is bonded or reacting on an insulator's layer, that shift instead comes from fits of ours to how tightly its structure is held, made on about 4,000 calculated states. With each face left out in turn, they miss those states' thermal part by 5% on average (about threefold in a rate at 250 °C). They're less sure in the most crowded states, and at a top that is no saddle. Every site is taken to cover 0.2 nm², to match the calculated one, to ignore its neighbours and to trap each molecule that strikes it while it's empty. Desorption follows from that by detailed balance. “At once” marks a constant over kT/h, about 10¹³ s⁻¹, where this theory fails and no spread is given. A reaction's rate is how fast an unreacted site is converted for good, if that were its only reaction. A product can fall back until its by-product leaves, or until a further step uses it up, which is assumed to take a second. Only the time that a site spends unreacted is counted, so a rate can exceed that step's. A reaction with no barrier, whose product lies below the bound molecule, is taken straight from the gas, with no wait as that molecule, so its rate is an upper limit. A layer's group that leaves as a molecule counts as lost only once it's in the gas. The rate includes the wait for a molecule, so it can't exceed the collisions, and methods that all reach that limit may still differ on the barrier. Tunnelling, other conformers and a weakly bound molecule's free gliding are left out, so the spread isn't the whole error. These are single steps on an ideal face, and not rates of growth.", "celsius": [150, 250, 350], "pressures_Pa": {"precursor": 10, "inhibitor": 100, "co-reactant": 100}}, "surfaces": {"oxidised Mo": {"is": "amorphous MoO₃ with 4.1 OH per nm² (a model of molybdenum's native oxide)", "note": "This is one patch of 1.5 nm² of one glass, whose sites differ from each other and from other patches'. It has a hollow about 5 Å deep. All of its Mo is Mo(VI), where a real native oxide has lower oxides and the metal beneath it, which can take or give electrons.", "slab's_band_edges_from_the_vacuum_eV": {"r²SCAN+rVV10": {"highest_filled": -8.36, "lowest_empty": -6.07}, "HSE06-D3(BJ)": {"highest_filled": -9.15, "lowest_empty": -5.84}}}, "HfO₂": {"is": "amorphous HfO₂ with 6.7 OH per nm²", "note": "This is one patch of 1.2 nm² of one glass, whose sites differ from each other and from other patches'.", "slab's_band_edges_from_the_vacuum_eV": {"r²SCAN+rVV10": {"highest_filled": -5.69, "lowest_empty": -1.4}, "HSE06-D3(BJ)": {"highest_filled": -6.39, "lowest_empty": -1.07}}}}, "precursor_on_the_clean_surfaces": {"oxidised Mo": {"cell": "1.46 nm², 105 atoms before the gas, 1×1 k-points and 540 eV", "doubts": ["Some of these results are doubtful; see the notes after them."], "whole_molecule": {"held_by": "1 bond between its Hf and the face's O", "shortest_distances_Å": {"its Hf to the face's O": 2.19}, "its_most_stretched_bond": "Hf–N, by 6%", "bader_charge_of_the_bound_molecule_e": 0.98, "binding_energy_eV": {"r²SCAN+rVV10": -2.2, "rev-vdW-DF2": -1.82, "optB88-vdW": -2.25, "HSE06-D3(BJ)": -2.16, "spread": "0.43 eV (20%)"}, "vibrations": "calculated", "desorption": {"log10_rate_constant_per_second": {"r²SCAN+rVV10": [-4.3, 0.5], "rev-vdW-DF2": [0.3, 6.7], "optB88-vdW": [-4.8, 0.0], "HSE06-D3(BJ)": [-3.8, 0.8, 4.0]}}}, "fastest_reaction_by_r²SCAN+rVV10_at_250_C": {"equation": "O–H* + Hf(NMe₂)₄ → O–Hf(NMe₂)₃* + HNMe₂", "doubts": ["Some of these results are doubtful; see the notes after them."], "sort": "exchange of its NMe₂ with the face's O–H", "the_same_with_the_product_settled_to_a_lower_form_which_the_rates_do_not_use_eV": {"r²SCAN+rVV10": -2.25, "rev-vdW-DF2": -1.8, "optB88-vdW": -2.04, "HSE06-D3(BJ)": -2.1, "spread": "0.45 eV (20%)"}, "desorption_barrier_of_the_by_product_eV": {"r²SCAN+rVV10": 1.45, "rev-vdW-DF2": 1.23, "optB88-vdW": 1.42, "HSE06-D3(BJ)": 1.31, "spread": "0.22 eV (15%)"}, "vibrations": "calculated", "notes_on_the_results": {"doubts": ["No barrier was found on the path to its product, so its rate is an upper limit."]}}, "other_reactions": [{"equation": "Hf(NMe₂)₄ → Hf(NMe₂)₃* + NMe₂*", "doubts": ["Some of these results are doubtful; see the notes after them."], "r²SCAN+rVV10": {"reaction_energy_eV": -3.2}, "notes_on_the_results": {"doubts": ["Its top is a constrained structure, and no saddle.", "On its path the molecule comes near its periodic image, so the values include that contact."]}}], "notes_on_the_results": {"doubts": ["In r²SCAN+rVV10 both the bound molecule and the face have gained spin, so an electron has probably moved between them, and the binding includes that.", "D3's coefficients for Mo switch near these structures, by a step of about 0.17 eV for each such atom, so HSE06-D3(BJ)'s values are less sure."]}}, "HfO₂": {"cell": "1.19 nm², 105 atoms before the gas, 1×1 k-points and 540 eV", "doubts": ["Some of these results are doubtful; see the notes after them."], "whole_molecule": {"held_by": "1 bond between its Hf and the face's O, 1 bond between its N and the face's Hf and 1 hydrogen bond between its N and the face's H", "shortest_distances_Å": {"its Hf to the face's O": 2.13, "its N to the face's Hf": 2.33, "its N to the face's H": 1.88}, "its_most_stretched_bond": "Hf–N, by 11%", "bader_charge_of_the_bound_molecule_e": 0.07, "binding_energy_eV": {"r²SCAN+rVV10": -2.19, "rev-vdW-DF2": -1.83, "optB88-vdW": -2.14, "HSE06-D3(BJ)": -2.18, "ωB97M-V": -2.24, "spread": "0.41 eV (19%)"}, "vibrations": "calculated", "desorption": {"log10_rate_constant_per_second": {"r²SCAN+rVV10": [-2.5, 2.2, 5.5], "rev-vdW-DF2": [1.7, 5.7, 8.3], "optB88-vdW": [-1.9, 2.7, 5.9], "HSE06-D3(BJ)": [-2.4, 2.3, 5.5], "ωB97M-V": [-3.2, 1.7, 5.0], "spread": [4.9, 4.0]}}}, "fastest_reaction_by_r²SCAN+rVV10_at_250_C": {"equation": "O–H* + Hf(NMe₂)₄ → O–Hf(NMe₂)₃* + HNMe₂", "doubts": ["Some of these results are doubtful; see the notes after them."], "sort": "exchange of its NMe₂ with the face's O–H", "lengths_at_its_top_Å": {"O–H, parting": 1.1, "H–N, forming": 1.5, "Hf–O, forming": 2.56}, "desorption_barrier_of_the_by_product_eV": {"r²SCAN+rVV10": 1.08, "rev-vdW-DF2": 0.94, "optB88-vdW": 1.08, "HSE06-D3(BJ)": 0.92, "ωB97M-V": 1.17, "spread": "0.25 eV (23%)"}, "vibrations": "calculated and estimated", "notes_on_the_results": {"doubts": ["Another proposed path, which might be lower, came to nothing in DFT."]}}, "other_reactions": [{"equation": "Hf(NMe₂)₄ → HfC₈H₂₄N₄(H)*, with what it took from the face in brackets", "no_result": "DFT followed it, but its top, its product or its rate was unsound, so its values are left out. As calculated it wasn't clearly faster than those that are given, though it might be."}, {"equation": "Hf(NMe₂)₄ → Hf(NMe₂)₃* + NMe₂*", "no_result": "DFT followed it, but its top, its product or its rate was unsound, so its values are left out. As calculated it wasn't clearly faster than those that are given, though it might be."}], "notes_on_the_results": {"doubts": ["The face has rearranged under the bound molecule, in that 1 of its Hf–O bonds parted. The binding includes that, and no barrier to it was searched for."]}}}, "inhibitor_on_the_clean_surfaces": {"oxidised Mo": {"cell": "1.46 nm², 105 atoms before the gas, 1×1 k-points and 540 eV", "doubts": ["Some of these results are doubtful; see the notes after them."], "whole_molecule": {"held_by": "2 hydrogen bonds between its O and the face's H and 1 hydrogen bond between its H and the face's O", "shortest_distances_Å": {"its O to the face's H": 1.61, "its H to the face's O": 1.65}, "bader_charge_of_the_bound_molecule_e": 0.04, "binding_energy_eV": {"r²SCAN+rVV10": -1.16, "rev-vdW-DF2": -1.04, "optB88-vdW": -1.15, "HSE06-D3(BJ)": -0.92, "ωB97M-V": -1.0, "spread": "0.24 eV (21%)"}, "vibrations": "calculated", "desorption": {"log10_prefactor_per_second_at_250_C": 17.5, "log10_rate_constant_per_second": {"r²SCAN+rVV10": [4.8, 7.3, 8.9], "rev-vdW-DF2": [6.3, 8.5, 9.9], "optB88-vdW": [5.0, 7.4, 9.0], "HSE06-D3(BJ)": [9.6, 10.8], "ωB97M-V": [6.8, 8.9, 10.2]}}}, "fastest_reaction_by_r²SCAN+rVV10_at_250_C": {"equation": "OH* + AcOH → OAc* + H₂O", "doubts": ["Some of these results are doubtful; see the notes after them."], "sort": "condensation of its O–H with the face's O–H group", "lengths_at_its_top_Å": {"O–H, parting": 1.12, "H–O, forming": 1.28, "Mo–O, forming": 2.06}, "desorption_barrier_of_the_by_product_eV": {"r²SCAN+rVV10": 0.59, "rev-vdW-DF2": 0.5, "optB88-vdW": 0.53, "HSE06-D3(BJ)": 0.48, "ωB97M-V": 0.5, "spread": "0.11 eV (19%)"}, "vibrations": "calculated", "log10_prefactor_per_second_at_250_C": 12.2, "notes_on_the_results": {"doubts": ["Another proposed path, which might be lower, came to nothing in DFT."]}}, "other_reactions": [{"equation": "AcOH → OAc* + H*, by O–H scission", "doubts": ["Some of these results are doubtful; see the notes after them."], "r²SCAN+rVV10": {"reaction_energy_eV": -0.59}, "notes_on_the_results": {"doubts": ["At 250 °C its product mostly falls back.", "Another proposed path, which might be lower, came to nothing in DFT."]}}], "notes_on_the_results": {"doubts": ["D3's coefficients for Mo switch near these structures, by a step of about 0.17 eV for each such atom, so HSE06-D3(BJ)'s values are less sure."]}}, "HfO₂": {"cell": "1.19 nm², 105 atoms before the gas, 1×1 k-points and 540 eV", "whole_molecule": {"held_by": "1 bond between its O and the face's Hf and 1 hydrogen bond between its H and the face's O", "shortest_distances_Å": {"its O to the face's Hf": 2.34, "its H to the face's O": 1.51}, "its_most_stretched_bond": "O–H, by 7%", "bader_charge_of_the_bound_molecule_e": -0.03, "binding_energy_eV": {"r²SCAN+rVV10": -1.33, "rev-vdW-DF2": -1.14, "optB88-vdW": -1.29, "HSE06-D3(BJ)": -1.31, "ωB97M-V": -1.31, "spread": "0.19 eV (14%)"}, "vibrations": "calculated", "desorption": {"log10_prefactor_per_second_at_250_C": 17.5, "log10_rate_constant_per_second": {"r²SCAN+rVV10": [2.5, 7.3], "rev-vdW-DF2": [4.8, 7.2, 8.9], "optB88-vdW": [3.0, 5.8, 7.7], "HSE06-D3(BJ)": [2.8, 5.6], "ωB97M-V": [2.7, 5.6]}}}, "fastest_reaction_by_r²SCAN+rVV10_at_250_C": {"equation": "OH* + AcOH → OAc* + H₂O", "sort": "condensation of its O–H with the face's O–H group", "lengths_at_its_top_Å": {"O–H, parting": 1.2, "H–O, forming": 1.23, "Hf–O, forming": 2.49}, "desorption_barrier_of_the_by_product_eV": {"r²SCAN+rVV10": 0.53, "rev-vdW-DF2": 0.41, "optB88-vdW": 0.46, "HSE06-D3(BJ)": 0.51, "ωB97M-V": 0.46, "spread": "0.12 eV (23%)"}, "vibrations": "calculated and estimated", "log10_prefactor_per_second_at_250_C": 13.1}, "other_reactions": [{"equation": "AcOH → OAc* + H*, by O–H scission", "r²SCAN+rVV10": {"reaction_energy_eV": -1.57}, "notes_on_the_results": {"doubts": ["No barrier was found.", "At 250 °C its product mostly falls back."]}}]}}, "inhibitor_layers": {"oxidised Mo": {"form": "a layer of C₂H₃O₂ from AcOH, held by O–Mo and C–Mo bonds, in place of some of the face's OH (AcOH + OH* → C₂H₃O₂* + H₂O)", "doubts": ["Some of these results are doubtful; see the notes after them."], "molecules_in_the_cell": 6, "height_Å": 1.6, "bonds_to_the_face": {"C–Mo": {"for_each_molecule": 0.3, "mean_Å": 2.57}, "O–Mo": {"for_each_molecule": 2.0, "mean_Å": 2.15}}, "share_of_the_face_hidden_from_above": 0.68, "widest_opening_from_above_Å": 3.6, "energy_of_adding_the_first_eV": {"r²SCAN+rVV10": -0.12, "rev-vdW-DF2": -0.08, "optB88-vdW": -0.16, "HSE06-D3(BJ)": -0.12, "ωB97M-V": -0.06, "spread": "0.10 eV (83%)"}, "loss_by_H₂O": {"equation": "C₂H₃O₂* + H₂O → AcOH + OH*", "doubts": ["An estimate of a top's vibrations is raised by 0.18 eV at 500 K, which is the median excess of the calculated ones in like losses.", "Some of these results are doubtful; see the notes after them."], "reaction_energy_with_the_by_product_in_the_gas_eV": {"r²SCAN+rVV10": -0.29, "rev-vdW-DF2": -0.43, "optB88-vdW": -0.26, "HSE06-D3(BJ)": -0.36, "ωB97M-V": -0.2, "spread": "0.23 eV (79%)"}, "vibrations": "calculated and estimated", "log10_rate_per_molecule_per_second": {"r²SCAN+rVV10": [0.0, 0.4, 0.8], "rev-vdW-DF2": [-0.1, 0.4, 0.7], "optB88-vdW": [0.1, 0.5, 0.9], "HSE06-D3(BJ)": [-0.7, -0.1, 0.3], "ωB97M-V": [-1.4, -0.7, -0.1], "spread": [1.5, 1.2, 1.0]}, "notes_on_the_results": {"doubts": ["A constrained structure stands in for its transition state, so its rate is rough.", "D3's coefficients for Mo switch near these structures, by a step of about 0.17 eV for each such atom, so HSE06-D3(BJ)'s values are less sure.", "The layer is crowded, in that its weakest molecule gains 0.6 eV less than a lone one in r²SCAN+rVV10. Any one molecule's loss can relieve that, so a fast loss may only thin the layer."]}}, "notes_on_the_results": {"doubts": ["At 200 °C, with the inhibitor at 100 Pa and what it gives off at 0.1 Pa, this layer's free energy is about 0.5 eV a cell above that of a layer of 2 molecules, by r²SCAN+rVV10 and a lone molecule's thermal terms. So it would fill only with more of the inhibitor, or less of that gas.", "D3's coefficients for Mo switch near these structures, by a step of about 0.17 eV for each such atom, so HSE06-D3(BJ)'s values are less sure."]}}, "HfO₂": {"height_Å": 2.2, "bonds_to_the_face": {"C–Hf": {"for_each_molecule": 0.2, "mean_Å": 2.74}, "O–Hf": {"for_each_molecule": 2.4, "mean_Å": 2.26}}, "share_of_the_face_hidden_from_above": 0.95, "widest_opening_with_one_missing_Å": 1.4, "energy_of_adding_the_first_eV": {"r²SCAN+rVV10": -0.66, "rev-vdW-DF2": -0.55, "optB88-vdW": -0.63, "HSE06-D3(BJ)": -0.63, "ωB97M-V": -0.67, "spread": "0.12 eV (18%)"}, "loss_by_H₂O": {"equation": "C₂H₃O₂* + H₂O → AcOH + OH*", "doubts": ["Where a top has no imaginary vibration, its softest one is taken as the reaction's.", "Some of these results are doubtful; see the notes after them."], "reaction_energy_with_the_by_product_in_the_gas_eV": {"r²SCAN+rVV10": 0.88, "rev-vdW-DF2": 0.72, "optB88-vdW": 0.86, "ωB97M-V": 0.97}, "vibrations": "calculated", "log10_rate_per_molecule_per_second": {"r²SCAN+rVV10": [-5.6, -4.2, -3.2], "rev-vdW-DF2": [-6.4, -4.9, -3.8], "optB88-vdW": [-5.7, -4.3], "HSE06-D3(BJ)": [-6.5, -5.0], "ωB97M-V": [-6.0, -4.5, -3.5]}, "notes_on_the_results": {"doubts": ["Another proposed path, which might be lower, came to nothing in DFT.", "Its top has no imaginary vibration among the atoms that were moved, so it's very flat, or needs more of the face to move.", "The layer is crowded, in that its weakest molecule gains 0.8 eV less than a lone one in r²SCAN+rVV10. Any one molecule's loss can relieve that, so a fast loss may only thin the layer."]}}, "notes_on_the_results": {"doubts": ["At 200 °C, with the inhibitor at 100 Pa and what it gives off at 0.1 Pa, this layer's free energy is about 0.3 eV a cell above that of a layer of 7 molecules, by r²SCAN+rVV10 and a lone molecule's thermal terms. So it would fill only with more of the inhibitor, or less of that gas."]}}}, "precursor_on_a_full_layer": {"oxidised Mo": {"cell": "1.46 nm², with 135 atoms in the slab and its layer, 1×1 k-points and a cutoff of 540 eV", "doubts": ["Some of these results are doubtful; see the notes after them."], "not_searched": ["The layer leaves no site for exchange of its NMe₂ with the face's O–H."], "whole_molecule": {"held_by": "bonding of its Hf to an inhibitor's O", "shortest_distances_Å": {"its Hf to an inhibitor's O": 2.19}, "height_of_its_Hf_above_the_undisturbed_layer's_highest_heavy_atom_Å": 0.8, "bader_charge_of_the_bound_molecule_e": 0.87, "binding_energy_eV": {"rev-vdW-DF2": -1.08, "optB88-vdW": -1.5, "HSE06-D3(BJ)": -1.63}, "vibrations": "estimated", "desorption": {"log10_prefactor_per_second_at_250_C": 22.3, "log10_rate_constant_per_second": {"r²SCAN+rVV10": [3.5, 7.1, 9.5], "rev-vdW-DF2": [10.5, 12.8, "at once"], "optB88-vdW": [8.7, 10.9], "HSE06-D3(BJ)": [4.0, 9.9]}}}, "fastest_reaction_by_r²SCAN+rVV10_at_250_C": {"equation": "[C₂H₃O₂]* + Hf(NMe₂)₄ → NMe₂* + [C₂H₃O₂]Hf(NMe₂)₃*, where the inhibitor's group is in square brackets", "doubts": ["Some of these results are doubtful; see the notes after them."], "sort": "an attack at the O that anchors the inhibitor, with a ligand going to the face's Mo", "vibrations": "estimated", "notes_on_the_results": {"doubts": ["A constrained structure stands in for its transition state, so its rate is rough. By r²SCAN+rVV10 at 250 °C its product mostly falls back, so its rate rests on the assumed further step, and would be higher if that is quicker.", "No top was located before its product, and none is given. A constrained structure beyond that product stands in for one in its rates, which would be about the same without it.", "The search met a form of the layer that lies 0.26 eV below the one that it was given, and its energies count from that."]}}, "notes_on_the_results": {"doubts": ["The search met a form of the layer that lies 0.26 eV below the one that it was given, and its energies count from that.", "Other bonds changed too, or an inhibitor was pushed up, and the energies include that.", "D3's coefficients for Mo switch near these structures, by a step of about 0.17 eV for each such atom, so HSE06-D3(BJ)'s values are less sure."]}}, "HfO₂": {"cell": "1.19 nm², with 145 atoms in the slab and its layer, 1×1 k-points and a cutoff of 540 eV", "whole_molecule": {"held_by": "bonding of its Hf to an inhibitor's O", "shortest_distances_Å": {"its Hf to an inhibitor's O": 2.33}, "height_of_its_Hf_above_the_undisturbed_layer's_highest_heavy_atom_Å": 1.8, "bader_charge_of_the_bound_molecule_e": 0.0, "binding_energy_eV": {"r²SCAN+rVV10": -1.04, "rev-vdW-DF2": -0.87, "optB88-vdW": -1.19, "HSE06-D3(BJ)": -1.01, "ωB97M-V": -1.14, "spread": "0.32 eV (31%)"}, "vibrations": "estimated", "desorption": {"log10_prefactor_per_second_at_250_C": 20.9, "log10_rate_constant_per_second": {"r²SCAN+rVV10": [11.8, "at once"], "rev-vdW-DF2": [11.7, "at once", "at once"], "optB88-vdW": [7.9, 10.4, 12.1], "HSE06-D3(BJ)": [10.1, 12.2, "at once"], "ωB97M-V": [8.6, 10.9, 12.5]}}}, "reactions": "The layer leaves no site for exchange of its NMe₂ with the face's O–H. The layer leaves no site for a reaction in which the face's O–H bond parts. The clean face's reaction Hf(NMe₂)₄ → Hf(NMe₂)₃* + NMe₂* wasn't searched here. The products of an attack at the O that anchors the inhibitor, with a ligand going to the face's Hf didn't keep their bonds as DFT relaxed them."}}, "precursor_on_a_layer_with_one_molecule_missing": {"oxidised Mo": {"cell": "1.46 nm², with 130 atoms in the slab and its layer, 1×1 k-points and a cutoff of 540 eV", "doubts": ["Some of these results are doubtful; see the notes after them."], "whole_molecule": {"held_by": "bonding of its Hf to the face's O and bonding of its Hf to an inhibitor's O", "shortest_distances_Å": {"its Hf to an inhibitor's O": 2.45, "its Hf to the face's O": 2.17}, "height_of_its_Hf_above_the_undisturbed_layer's_highest_heavy_atom_Å": 0.5, "bader_charge_of_the_bound_molecule_e": 0.84, "binding_energy_eV": {"r²SCAN+rVV10": -1.85, "rev-vdW-DF2": -1.33, "optB88-vdW": -1.78, "HSE06-D3(BJ)": -1.86, "spread": "0.53 eV (29%)"}, "vibrations": "estimated", "desorption": {"log10_prefactor_per_second_at_250_C": 22.1, "log10_rate_constant_per_second": {"r²SCAN+rVV10": [1.2, 5.2, 7.9], "rev-vdW-DF2": [7.4, 10.2, 12.1], "optB88-vdW": [2.0, 5.8, 8.4], "HSE06-D3(BJ)": [1.0, 5.1]}}}, "notes_on_the_results": {"doubts": ["The search met a form of the layer that lies 0.23 eV below the one that it was given, and its energies count from that.", "D3's coefficients for Mo switch near these structures, by a step of about 0.17 eV for each such atom, so HSE06-D3(BJ)'s values are less sure."]}}}, "comparison": {"about": "These are calculated steps on ideal slabs, and no forecast of whether or where a film grows, even where the methods agree. A rule that we built on such steps called 22 of 50 published cases of selective deposition rightly (44%), where always saying “no selectivity” gets 25. What follows comes from the same states as the rates above. The precursor's uptake is how often an empty site gains it for at least a second. Where the bound molecule stays that long, every collision is assumed to count, less any that a calculated saddle before that state turns back. Otherwise it's the collisions times the chance of its likeliest reaction that leaves its central atom there. It has a range where a product can fall back or carry that atom off, or where the whole molecule, if it ignored its neighbours, would fill most sites but leaves within a second, as the further step that uses that state up takes a second or no time. Where r²SCAN+rVV10 has a by-product leave within that second, its calculated exit is the further step, and gives no range. By our own criterion the inhibitor stays where a lone molecule takes the layer's form within 100 s at 100 Pa, and then can't return to the gas within a second. A form that loses an H to a metal, or an acidic one to a bare metallic nitride's N or a metal's adsorbed O (whose hop to the metal is assumed), stays instead unless it's over 0.2 eV uphill in free energy, with that H adsorbed or gone as H₂ at 0.1 Pa, and always where we lack the H's energy. The layer is then taken to be complete, unless heat removes one of its molecules, or takes one over the top of a scission on a metal (other than a β hydrogen's), within a second, which may only thin it, and the precursor then has no rate. Nor has it where a form that wouldn't last crosses such a top, or loses one of two fragments other than H, sooner than it returns to the gas. Otherwise, where no form stays the surface is taken to be clean, though a few molecules may still break there, and where only another form does, whose layer wasn't calculated, the precursor has no rate. A layer is full by our own cut-off on what a further molecule gains, and a missing molecule's site is as it was before the inhibitor came. Further bonds, cross-links and reactions of a molecule's leftover ligands are left out, and only a few sorts of loss were searched. A form that has given off a by-product is assumed not to return, though on a hydroxylated oxide it might, by taking a neighbouring OH's proton.", "the_inhibitor's_fate": {"oxidised Mo": {"note": "These leave out its decomposition, which has no calculated rate.", "r²SCAN+rVV10": ["stays but may not fill its layer", "stays but may not fill its layer", "stays but may not fill its layer"], "rev-vdW-DF2": ["stays but may not fill its layer", "stays but may not fill its layer", "stays but may not fill its layer"], "optB88-vdW": ["stays but may not fill its layer", "stays but may not fill its layer", "stays but may not fill its layer"], "HSE06-D3(BJ)": ["stays but may not fill its layer", "stays but may not fill its layer", "stays but may not fill its layer"], "ωB97M-V": ["stays but may not fill its layer", "stays but may not fill its layer", "stays but may not fill its layer"]}, "HfO₂": {"note": "These leave out its decomposition, which has no calculated rate.", "r²SCAN+rVV10": ["stays but may not fill its layer", "stays but may not fill its layer", "stays but may not fill its layer"], "rev-vdW-DF2": ["stays but may not fill its layer", "stays but may not fill its layer", "stays but may not fill its layer"], "optB88-vdW": ["stays", "stays", "stays"], "HSE06-D3(BJ)": ["stays but may not fill its layer", "stays but may not fill its layer", "stays but may not fill its layer"], "ωB97M-V": ["stays but may not fill its layer", "stays but may not fill its layer", "stays"]}}, "log10_of_the_precursor's_uptake_on_oxidised Mo_over_that_on_HfO₂": {"without the inhibitor": {"r²SCAN+rVV10": [0.0, 0.0, 0.0], "rev-vdW-DF2": [0.0, 0.0, 0.2], "optB88-vdW": [0.0, 0.0, 0.0], "HSE06-D3(BJ)": [0.0, 0.0, 0.0], "spread": [0.0, 0.0, 0.2]}}, "at_250_C": {"the inhibitor": "By r²SCAN+rVV10, on oxidised Mo the inhibitor stays but may not fill its layer, and on HfO₂ it stays but may not fill its layer. On oxidised Mo H₂O removes a better-held molecule of the layer in very roughly 10^0 s (C₂H₃O₂* + H₂O → AcOH + OH*, -0.3 eV), which may only thin it, as it's crowded. What that leaves can differ from the calculated gap. On oxidised Mo the full layer's free energy is about 0.4 eV a cell above that of 2 of its 6 molecules, with its by-product at 0.1 Pa, so it may not fill. On oxidised Mo no rate is given for the layer's loss by heat. On HfO₂ the full layer's free energy is about 0.3 eV a cell above that of 7 of its 8 molecules, with its by-product at 0.1 Pa, so it may not fill. On HfO₂ no rate is given for the layer's loss by heat. The film's own surface is like HfO₂, so in this model further doses of the inhibitor would fare on the film as they do there.", "without the inhibitor": "By r²SCAN+rVV10, on oxidised Mo the precursor is taken up by reacting (O–H* + Hf(NMe₂)₄ → O–Hf(NMe₂)₃* + HNMe₂), at about 10^4 s⁻¹. On oxidised Mo DFT didn't search for a barrier on the way to that path's start, so the rate may be too high. On HfO₂ the precursor is taken up by reacting (O–H* + Hf(NMe₂)₄ → O–Hf(NMe₂)₃* + HNMe₂), at about 10^4 s⁻¹. Its calculated uptake is within tenfold on the two by all 4 methods. It's over 1 s⁻¹ on both by all 4 methods."}}, "run_times": {"about": "Measured hours of all the calculations that this pair draws on, most of which other records share. A card is a GPU.", "programs": ["dft", "dft", "PET-MAD-S 1.6.0", "simple-dftd3 1.7"], "r²SCAN+rVV10": {"core_hours": 1420.6}, "rev-vdW-DF2": {"core_hours": 54.91}, "optB88-vdW": {"core_hours": 75.83}, "HSE06-D3(BJ)": {"core_hours": 175.07, "card_hours": 0.37}, "ωB97M-V": {"core_hours": 294.89, "card_hours": 0.65}, "searches, and other runs": {"core_hours": 715.57, "card_hours": 0.49}}}